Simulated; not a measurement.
{"formula": "Mg4In7Bi", "space_group": "C2/m", "property": "optical response and colour of a metal", "method": {"name": "r²SCAN", "program": "dft", "known_error": "In our tests on 21 metals, its reflectance near 633 nm missed the measured one by 4 percentage points in the median, but by 19 to 28 in copper, TiN and AuAl₂, and in an earlier test by 38 in VN."}, "notes": ["The spectrum is that of independent particles, without local fields or spin–orbit coupling. The free electrons' damping isn't calculated, but taken as 0.1 eV. The transitions between bands are smeared by 0.1 eV, and their lifetimes, which would smooth peaks and dips, are left out.", "A reflectance is a flat surface's at normal incidence, and the colour is that of its mirror reflection in daylight. They and ε are means over polarisations. The film is free-standing and has that mean ε, and the sunlight is AM1.5G. The sphere is far smaller than the wavelength, and a value for a range is a mean over photon energy.", "The lowest plasmon is taken as the first energy at which ε₁ rises through zero with an ε₂ under 2, or under 5 if that zero is sharp. The strongest peak of energy loss can lie far higher. Over 8 eV ε₁ often grazes zero, so the plasmon can be many eV wide, and another zero could have counted. Its energy hasn't been tested against measurement."], "values": {"unscreened_plasma_energy_of_free_electrons_eV": 6.26, "least_unscreened_plasma_energy_over_polarisations_eV": 5.41, "polarisation_of_plasmon_and_onset": "in the direction in which the crystal conducts best", "lowest_plasmon_eV": 11.27, "interband_onset_eV": null, "reflectance_percent": {"450 nm": 85, "550 nm": 83, "633 nm": 84, "650 nm": 84}, "permittivity_at_633_nm": {"ε1": -35, "ε2": 24}, "interband_ε2": {"0.5 eV": 164, "0.75 eV": 114, "1 eV": 87, "1.25 eV": 60, "1.5 eV": 43, "2 eV": 22, "3 eV": 7.0, "5 eV": 1.5}, "plasmonic_quality_−ε1/ε2_at_633_nm": 1.4, "colour_CIELAB": {"L*": 93, "a*": 0, "b*": -1, "C*": 1}, "sunlight_absorbed_by_an_opaque_piece_percent": 16, "daylight_through_a_10_nm_film_percent": 13, "width_of_hyperbolic_range_eV": 0.0, "absorption_of_a_small_sphere_in_water_um2_per_um3": {"400 to 700 nm": 5.6, "700 to 1350 nm": 1.6}, "mean_interband_ε2_from_800_to_2500_nm": 88}, "structure": {"cell": {"a": 10.61, "b": 4.388, "c": 14.115, "beta": 114.51}, "sites": [["Mg", "4i", 0.3487, 0, 0.0813], ["Mg", "4i", 0.3565, 0, 0.3207], ["In", "2a", 0, 0, 0], ["In", "4i", 0.0288, 0, 0.2366], ["In", "4i", 0.3042, 0, 0.8454], ["In", "4i", 0.3267, 0, 0.5979], ["Bi", "2c", 0, 0, 0.5]], "relaxed_in": "r²SCAN", "starting_structure": "a calculated one from the Alexandria database"}, "ground_state": {"method": "r²SCAN", "program": "dft", "energy_above_hull_meV_per_atom": 80, "magnetic_order": "none"}, "notes_on_the_results": {"notes": ["The free electrons' plasma energy is 6.26 eV (6.8 at 6° from a, 6.5 along b and 5.4 nearly perpendicular to the ab plane). The plasmon is given for light polarised in the direction in which the crystal conducts best. With the transitions between bands, the lowest plasmon lies at 11.27 eV, where that polarisation's ε₁ rises through zero and ε₂, with the free electrons' part, is 0.12.", "For light polarised in the direction in which the crystal conducts best, the ε₂ of the transitions between bands is already over 1 at 0.3 eV, the lowest energy that is looked at, so no onset is given. A clear window, in which it stays under 1 just above the plasmon, is looked for only where the plasmon lies under 5 eV.", "At 633 nm, depending on the polarisation, the reflectance runs from 80 to 86%, a contrast of 6 points.", "The absorption of a small sphere of it in water has no strong, clear peak between 0.5 and 5 eV, but rises to 102 μm² per μm³ by 5 eV. The sphere's plasmon needs ε₁ near −3.5 and a small ε₂."]}, "run_times": {"this_property": ["r²SCAN single point with independent-particle optics (12 atoms, 225 k-points, 159 bands, k·p interpolation between the k-points): 2.4 min on 16 vCPUs (Intel Xeon)."]}}